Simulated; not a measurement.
{"formula": "Sb2Se3", "space_group": "Pnma", "property": "a dopant's or impurity's charge states, levels and formation energy", "of": {"defect": "Mg on Sb's site", "site": ["Sb", "4c", 0.0304, 0.25, 0.171]}, "series": ["Guests on Sb's site in Sb2Se3 (Pnma)", "Mg on Sb's site in different crystals"], "results": {"r²SCAN+rVV10": {"method": {"name": "r²SCAN+rVV10 supercell at one k-point, searched from several starting structures in PBEsol, corrected for its size, and set against HSE06's band edges, with the energies of the states that are stable or nearly so from a larger supercell of 120 atoms at four k-points", "program": "VASP 6.6.1 for the supercells and the alignment of the band edges, and our DFT code for the host's permittivities, gap in HSE06 and competing phases, with our own scripts for the search, the relaxations and the size correction", "known_error": "As it's run here, 23 levels of single acceptors were 0.20 eV from measured ones on average, or 48% of their mean depth, and mostly too deep. It gave no value for 1 more, which may be the harder ones. The tests of the method as it's run here weren't blind: the calculation, and our rules for which values count, were refined after results on those cases had been seen, though nothing was fitted to them. With earlier builds and no larger supercell, a blind test missed our pass mark on 15 acceptors, whose depths were 0.20 eV from measured ones on average (75% of the mean depth), and mostly too large. Formation energies were checked only for 8 interstitial 3d metals in Si, and were 0.43 eV (16%) from measured ones on average, and mostly too low.", "formation_energies": "They are VASP's, all raised by 0.01 eV, which is our DFT code's difference from it on single points at a charge of −1, each with its own elements. That is because VASP's PAW files here are lighter."}, "values": {"host_band_gap_in_HSE06_eV": 1.41, "stable_charges": [1, -1], "transition_levels": [{"charges": "+1/-1", "above_valence_band_eV": 0.32, "below_conduction_band_eV": 1.09}], "formation_energy_with_fermi_level_at_valence_band_top_eV": {"+1": 0.54, "-1": 1.18}, "formation_energy_with_fermi_level_in_mid_gap_eV": 0.48, "growth_for_these_energies": {"favours_the_defect": "most", "chemical_potentials_from_elements_at_0_K_eV": {"Mg": -2.88, "Sb": -0.62}, "in_equilibrium_with": ["solid MgSe₂ from the Materials Project", "solid MgSe from the Materials Project"]}}, "bader_charges": {"method": "Bader's partition of r²SCAN+rVV10's density in our DFT code, on VASP's structures and spins, in units of e. They are usually much smaller than formal charges.", "by_the_cell's_charge": {"+1": {"guest": 1.66, "atom_that_it_replaces": 1.01, "nearest_neighbours": [{"element": "Se", "count": 4, "mean_charge": -0.81, "in_the_perfect_crystal": -0.69}]}, "−1": {"guest": 1.66, "atom_that_it_replaces": 1.01, "nearest_neighbours": [{"element": "Se", "count": 5, "mean_charge": -0.87, "in_the_perfect_crystal": -0.68}]}}}, "second_code": {"method": "Our DFT code repeated the stable states in r²SCAN+rVV10 as single points on VASP's structures and spins, with its own PAW files and its own energies of the elements. It then searched each for a lower electronic state, with the spin free and the atoms held. The structures, the band edges, any change in a larger supercell and any hydrogen-like estimate are taken from the first calculation, so those aren't checked.", "levels_above_valence_band": {"(+1/−1)": {"VASP_eV": 0.32, "dft_eV": 0.33, "difference_as_percent_of_the_gap": 0.6}}, "formation_energy_from_the_elements_in_mid_gap": {"VASP_eV": -1.79, "dft_eV": -1.78, "difference_as_percent": 0.5}, "search_by_charge": {"+1": "It found no state more than 0.05 eV lower.", "−1": "It found no state more than 0.05 eV lower."}}}, "HSE06": {"method": {"name": "HSE06 supercell at one k-point, with the atoms relaxed from where r²SCAN+rVV10 left them after a search in PBEsol, and corrected for its size, with r²SCAN+rVV10's changes of energy in a larger supercell of 120 atoms at four k-points", "program": "Our DFT code, after the semilocal runs in VASP 6.6.1, with our own scripts for the search, the relaxations and the size correction", "known_error": "As it's run here, 22 levels of single acceptors were 0.12 eV from measured ones on average, or 29% of their mean depth. It gave no value for 2 more, which may be the harder ones. The tests of the method as it's run here weren't blind: the calculation, and our rules for which values count, were refined after results on those cases had been seen, though nothing was fitted to them."}, "values": {"host_band_gap_eV": 1.44, "stable_charges": [1, -1], "transition_levels": [{"charges": "+1/-1", "above_valence_band_eV": 0.4, "below_conduction_band_eV": 1.05}]}}, "DD-RSH-CAM": {"method": {"name": "DD-RSH-CAM supercell at one k-point, with the atoms relaxed from where r²SCAN+rVV10 left them after a search in PBEsol, and corrected for its size, with r²SCAN+rVV10's changes of energy in a larger supercell of 120 atoms at four k-points", "program": "Our DFT code, after the semilocal runs in VASP 6.6.1, with our own scripts for the search, the relaxations and the size correction", "known_error": "As it's run here, 20 levels of single acceptors were 0.53 eV from measured ones on average, or 122% of their mean depth, and mostly too deep. We count that as a miss. It gave no value for 4 more, which may be the harder ones. The tests of the method as it's run here weren't blind: the calculation, and our rules for which values count, were refined after results on those cases had been seen, though nothing was fitted to them."}, "values": {"host_band_gap_eV": 1.37, "stable_charges": [1, -1], "transition_levels": [{"charges": "+1/-1", "above_valence_band_eV": 0.36, "below_conduction_band_eV": 1.01}]}}}, "agreement": "The functionals r²SCAN+rVV10, HSE06 and DD-RSH-CAM agree that this defect can turn positive (a donor level) or negative (an acceptor level), and that it is stable at a charge of +1 and −1. A level counts here however deep it is, and needn't dope the crystal. The one level that can be compared is (+1/−1): r²SCAN+rVV10, HSE06 and DD-RSH-CAM put it 23%, 28% and 26% of the way up their gaps, and differ by 5% of the gap. These results aren't independent: the hybrids start from r²SCAN+rVV10's structures and spins, or from each other's, and try no other charge, and r²SCAN+rVV10 takes HSE06's band edges.", "formation_energy_from_the_elements_in_mid_gap": {"about": "The guest comes from its element at 0 K, and any atom that it replaces returns to its own, so no compound limits their chemical potentials. The Fermi level is in the middle of HSE06's gap, and each method has its own lowest charge there. The elements have r²SCAN's structures and magnetic orders in each method, but for weak moments and moves worth under 0.05 eV, and any change that r²SCAN found in a larger supercell is added in each. Unless it's noted otherwise, the r²SCAN and rev-vdW-DF2 values are VASP's, shifted by our DFT code's difference from it on single points in r²SCAN. The HSE06 value comes from the same code and supercells as its levels, with no dispersion forces. The rev-vdW-DF2 value comes from single points in VASP on r²SCAN's structures and spins, at each charge within 0.5 eV of the lowest in r²SCAN. HSE06's and rev-vdW-DF2's formation energies haven't been checked against measurements.", "r²SCAN+rVV10": {"program": "VASP, shifted towards our DFT code", "charge": -1, "energy_eV": -1.78}, "HSE06": {"program": "our DFT code", "charge": -1, "energy_eV": -1.73, "by_charge_with_fermi_level_at_valence_band_top_eV": {"+1": -1.8, "−1": -1.0}}, "rev-vdW-DF2": {"program": "VASP, shifted towards our DFT code", "charge": -1, "energy_eV": -1.52}, "agreement": {"on_the_sign": "they agree", "spread_eV": 0.26, "spread_as_percent_of_the_mean_size": 16}}, "explaining_quantities": {"about": "These are for the first supercell, and the charges that came out stable, except those whose energy is only an estimate. Each functional relaxes from the last one's structure, and stops once it's predicted to gain under 8 meV more (16 in r²SCAN, after its first step), so distances may be a few hundredths of an Å off its own minimum, or still the last one's. One k-point can split bonds that should be equal, by as much as 6% for a soft centre in a narrow gap, and so a splitting of that size doesn't show a real distortion. A guest's move off its site may be false too. Orbitals are Kohn–Sham ones at the supercell's one k-point, which misses the band edges, and count from that functional's own valence-band top with no correction for the cell's charge, so they aren't transition levels. The nearest atoms needn't all be bonded.", "host_band_edges_on_r²SCAN+rVV10's_structure_with_the_mean_potentials_aligned": {"r²SCAN+rVV10": {"valence_band_top_eV": 0.0, "conduction_band_bottom_eV": 1.09}, "HSE06": {"valence_band_top_eV": -0.21, "conduction_band_bottom_eV": 1.21}}, "host_static_permittivity_in_r²SCAN_principal_values": [12.8, 101.4, 108.6], "r²SCAN+rVV10": {"moments_and_shares": "within VASP's atomic spheres", "nearest_atoms_of_the_replaced_atom_Å": {"Se": [2.67, 2.68, 2.69, 3.2, 3.22, 3.25]}, "by_charge": {"+1": {"nearest_atoms_Å": {"Se": [2.57, 2.62, 2.65, 2.68, 3.41, 3.41]}, "guest_off_its_site_Å": 0.73, "largest_move_of_a_host_atom_Å": 1.03, "the_cell's_moment_μB": 0, "highest_filled_orbital": {"eV": -0.11, "percent_on_the_guest": 0}, "lowest_empty_orbital": {"eV": 1.1, "percent_on_the_guest": 0}}, "-1": {"nearest_atoms_Å": {"Se": [2.64, 2.64, 2.68, 2.86, 3.11, 3.46]}, "guest_off_its_site_Å": 0.25, "largest_move_of_a_host_atom_Å": 0.3, "the_cell's_moment_μB": 0, "highest_filled_orbital": {"eV": -0.06, "percent_on_the_guest": 0}, "lowest_empty_orbital": {"eV": 1.4, "percent_on_the_guest": 0}}}}, "HSE06": {"moments_and_shares": "Hirshfeld's and Voronoi's, in our DFT code", "nearest_atoms_of_the_replaced_atom_Å": {"Se": [2.64, 2.66, 2.67, 3.21, 3.25, 3.26]}, "by_charge": {"+1": {"nearest_atoms_Å": {"Se": [2.58, 2.61, 2.67, 2.68, 3.38, 3.43]}, "guest_off_its_site_Å": 0.74, "largest_move_of_a_host_atom_Å": 1.03, "the_cell's_moment_μB": 0, "highest_filled_orbital": {"eV": -0.11, "percent_on_the_guest": 0}, "lowest_empty_orbital": {"eV": 1.59, "percent_on_the_guest": 1}}, "-1": {"nearest_atoms_Å": {"Se": [2.63, 2.64, 2.68, 2.9, 3.13, 3.46]}, "guest_off_its_site_Å": 0.25, "largest_move_of_a_host_atom_Å": 0.29, "the_cell's_moment_μB": 0, "highest_filled_orbital": {"eV": -0.06, "percent_on_the_guest": 0}, "lowest_empty_orbital": {"eV": 1.8, "percent_on_the_guest": 0}}}}, "DD-RSH-CAM": {"moments_and_shares": "Hirshfeld's and Voronoi's, in our DFT code", "nearest_atoms_of_the_replaced_atom_Å": {"Se": [2.66, 2.67, 2.68, 3.2, 3.25, 3.25]}, "by_charge": {"+1": {"nearest_atoms_Å": {"Se": [2.58, 2.62, 2.67, 2.67, 3.4, 3.41]}, "guest_off_its_site_Å": 0.73, "largest_move_of_a_host_atom_Å": 1.04, "the_cell's_moment_μB": 0, "highest_filled_orbital": {"eV": -0.11, "percent_on_the_guest": 0}, "lowest_empty_orbital": {"eV": 1.5, "percent_on_the_guest": 1}}, "-1": {"nearest_atoms_Å": {"Se": [2.63, 2.64, 2.68, 2.89, 3.13, 3.47]}, "guest_off_its_site_Å": 0.25, "largest_move_of_a_host_atom_Å": 0.3, "the_cell's_moment_μB": 0, "highest_filled_orbital": {"eV": -0.06, "percent_on_the_guest": 0}, "lowest_empty_orbital": {"eV": 1.72, "percent_on_the_guest": 0}}}}}, "structure": {"host": {"relaxed_in": "r²SCAN+rVV10", "relaxed_by": "our DFT code", "cell": {"a": 12.011, "b": 3.989, "c": 11.609}, "sites": [["Sb", "4c", 0.0304, 0.25, 0.171], ["Sb", "4c", 0.3552, 0.25, 0.9615], ["Se", "4c", 0.0531, 0.25, 0.6286], ["Se", "4c", 0.2104, 0.25, 0.3061], ["Se", "4c", 0.3721, 0.25, 0.5542]], "starting_structure": "a measured one from the Crystallography Open Database"}, "defect_in_r²SCAN+rVV10": {"supercell_vectors_Å": [[0.0, 0.0, -11.609], [0.0, -11.966, 0.0], [-12.011, 0.0, 0.0]], "the_16_nearest_atoms_from_the_guest_by_charge_Å": {"+1": [["Se", 1.73, 1.89, -0.22], ["Se", 1.62, -1.76, -1.08], ["Se", -1.34, 0.45, -2.25], ["Se", -0.57, -1.3, 2.28], ["Se", -3.32, 0.54, 0.52], ["Se", 2.79, 0.93, 1.73], ["Sb", 0.39, -3.68, 0.13], ["Se", -0.5, 2.52, 2.76], ["Sb", -0.15, -1.53, -3.55], ["Sb", 1.73, -1.49, 3.41], ["Sb", 0.46, 4.36, 0.62], ["Se", -1.44, -3.51, -2.28], ["Sb", -4.16, -1.46, -1.26], ["Sb", -0.18, 2.52, -3.88], ["Se", 2.58, -3.57, 1.8], ["Se", -3.34, -3.48, 0.55]], "-1": [["Se", 1.08, -2.07, -1.23], ["Se", 2.02, 0.15, 1.7], ["Se", 1.05, 2.16, -1.19], ["Se", -1.87, 0.11, -2.17], ["Se", -1.09, -1.76, 2.32], ["Se", -1.12, 2.09, 2.52], ["Sb", -0.13, -3.93, 0.11], ["Se", -3.98, 0.15, 0.47], ["Sb", 1.27, -1.82, 3.41], ["Sb", -0.12, 4.07, 0.12], ["Sb", -0.78, -1.88, -3.71], ["Sb", 1.28, 2.03, 3.51], ["Sb", -0.76, 2.11, -3.66], ["Sb", 3.79, 0.12, -2.23], ["Se", 2.02, -3.93, 1.73], ["Se", 2.0, 4.11, 1.77]]}}}, "notes": {"on all the methods": ["Charges from +1 to −1 were calculated, in a supercell of 60 atoms whose images lie 11.6 Å apart. There, at one mean-value k-point, away from Γ, VASP relaxed 69 defect structures with PBEsol, and then, with r²SCAN+rVV10, the best at each charge that the defect held. A relaxation stops, often at its first step in the second functional, once it is predicted to gain under 4 meV more in the first or 8 meV in the second (16 after its first step), and that gain is counted. One that runs out of steps may have up to 50 meV left. The size correction (after Kumagai and Oba) uses a static permittivity of 13 to 109 by axis. Of the structures in PBEsol, 28 began from random distortions on the reported site, at charges of +1, 0 and −1, and twelve of these came to no usable end. Where PBEsol left other forms near the best there, the lowest few were relaxed in r²SCAN+rVV10 too. Last, two in PBEsol began from the best structure of a nearby charge. That stage found no clearly lower state that is counted. Since the first supercell's size can decide between close structures, one more of them, at a charge of −1, was relaxed in r²SCAN+rVV10 in a larger one too. No clearly lower state came of that. Each of two sites of Sb had its own search through the charges. The numbers here are for the site Sb1, on which the defect costs least in r²SCAN+rVV10, to within 0.05 eV, at a charge of +1.", "The levels on the other site are only for information, and are from r²SCAN+rVV10's energies in the first supercell, counted from HSE06's valence-band top. On Sb2 it costs 0.09 eV less in mid-gap, and has (+1/−1) at 0.15 eV.", "This Mg has no valence electron left to give once the defect's charge is −1, so at +1 the further holes are on the host's atoms.", "Only the nearest neighbours are listed, so longer bonds may be left out.", "An element's sites are numbered in the order in which the structure lists them.", "Every value leaves out spin–orbit coupling, which in r²SCAN+rVV10 narrows the host's gap by 0.09 eV (8%).", "The host was relaxed with its symmetry kept. On a coarser k-mesh that both codes took, VASP's gap with the supercell's PAW files differs from our DFT code's in HSE06 by −0.030 eV (−2.1%), and in DD-RSH-CAM by −0.054 eV (−4.0%). The conduction-band bottom is set by our DFT code's gap, so depths below it from VASP's cells would change by as much against VASP's own.", "DD-RSH-CAM's share of exact exchange comes from the electronic permittivity in r²SCAN, and wasn't made self-consistent. Fitted to the screening in the random-phase approximation on r²SCAN's bands, its inverse range is 1.19 Å⁻¹.", "The search can still miss a lower structure. In 91 settled defects of a random sample, twelve further random starting structures at each charge that they held lowered the least energy at some Fermi level by over 0.1 eV in 11, in r²SCAN's first supercell. The median of those falls was 0.4 eV (17% of the gap), and the largest 1.9 eV. Counting unstable charges too, 27 of 424 states fell by over 0.1 eV. This record's values include no such further random structures.", "To scale any error here, 0.1 eV is 7.1% of this crystal's gap in HSE06. The tests and other runs of ours that the methods' notes cite mostly used earlier builds of the programs."], "on r²SCAN+rVV10": ["Aligned by the mean electrostatic potential, HSE06's valence-band top lies 0.21 eV below r²SCAN+rVV10's, and its conduction-band bottom 0.12 eV above r²SCAN+rVV10's, whose gap is 1.09 eV with the supercell's settings. Unless it is said below, a deep level stays put while those edges move, so its depth changes by that edge's shift.", "With r²SCAN+rVV10, VASP also relaxed the states that are stable or nearly so in a larger supercell, of 120 atoms whose images lie 16.7 Å apart, and corrected them likewise. That changed their energies by −0.04 eV at +1, −0.07 eV at 0 and −0.02 eV at −1. In that cell they and the perfect crystal were last relaxed with four k-points in place of one, which by itself changed their energies by up to 0.02 eV, except that a state with a trapped or a widely spread carrier kept one, and takes that change from a state without it. The results include those changes, while the structures are the first cell's. Any other charge takes the change of the nearest one that was repeated. Counting from the valence-band top, the first cell alone gave (+1/−1) at 0.31 eV.", "The level (+1/−1) takes more than one electron at once (negative U), and there the charge 0 lies 0.32 eV higher by a hydrogen-like estimate.", "At a charge of −1, it has 5 Se at 2.64 to 3.11 Å, where Sb had 6 Se at 2.67 to 3.23 Å (of which 1 Se is now 3.46 Å away), and lies 0.3 Å off the site. At a charge of +1, it has 4 Se at 2.57 to 2.68 Å, where Sb had 6 Se at 2.67 to 3.23 Å (of which 2 Se are now 3.41 to 3.77 Å away), and lies 0.7 Å off the site, and one Se atom has moved 1.0 Å towards the defect's site, and two Se have formed a bond of 2.41 Å.", "With the Fermi level less than 0.23 eV below the conduction-band bottom its energy is below zero, so it would form until it had pushed the Fermi level back.", "The chemical potentials rest on energies at 0 K in r²SCAN+rVV10, by our DFT code, of the elements, the host and any competing phases, each relaxed within its symmetry and searched for lower magnetic states in small cells. Those phases were picked from lists of known and predicted crystals by earlier calculations and learned potentials' estimates, so one may have been missed. Unmeasured cells that seem to be only the host with a little of the guest weren't counted."], "on HSE06": ["Our DFT code then relaxed the perfect cell and three of the defect's structures in HSE06, on the same lattice but without dispersion forces. The perfect cell's atoms moved by up to 0.03 Å, which gained 0.14 eV, and the defect's structures were given the same moves beforehand. The valence-band top and the gap of 1.44 eV are HSE06's by our DFT code for the crystal's own cell, whose atoms were relaxed likewise, but on a k-mesh and with its symmetry kept. That widened the gap by 0.03 eV.", "At each structure's end our DFT code searched for a lower electronic state, with the net spin free. The atoms were held in that search, so it can miss a state that is lower only once they have moved. For the states that count it found none more than 0.03 eV lower.", "With r²SCAN+rVV10, VASP also relaxed the states that are stable or nearly so in a larger supercell, of 120 atoms whose images lie 16.7 Å apart, and corrected them likewise. That changed their energies by −0.04 eV at +1, −0.07 eV at 0 and −0.02 eV at −1. In that cell they and the perfect crystal were last relaxed with four k-points in place of one, which by itself changed their energies by up to 0.02 eV, except that a state with a trapped or a widely spread carrier kept one, and takes that change from a state without it. HSE06 wasn't run in that cell, and its energies at those charges are given the same changes. Any other charge takes the change of the nearest one that was repeated.", "As the Fermi level rises through the gap, the defect's charge goes from +1 to −1. (+1/−1) lies 0.40 eV above the valence-band top and 1.05 eV below the conduction-band bottom. It takes more than one electron at once (negative U), and there the charge 0 lies 0.30 eV higher.", "Counting from the valence-band top, the study from r²SCAN+rVV10's energies, in HSE06's gap of 1.41 eV on r²SCAN's structure, has (+1/−1) at 0.32 eV.", "At a charge of −1, it has 5 Se at 2.63 to 3.13 Å, where Sb had 4 Se at 2.64 to 3.23 Å. At a charge of +1, it has 4 Se at 2.58 to 2.68 Å, where Sb had 3 Se at 2.64 to 2.67 Å (of which 1 Se is now 3.38 Å away), and lies 0.7 Å off the site, and one Se atom has moved 1.0 Å towards the defect's site, and two Se have formed a bond of 2.38 Å.", "The defect's own relaxation in HSE06 gained 0.04 eV at +1, 0.01 eV at 0 and 0.01 eV at −1."], "on DD-RSH-CAM": ["Our DFT code then relaxed the perfect cell and three of the defect's structures in DD-RSH-CAM, on the same lattice but without dispersion forces. The perfect cell's atoms moved by up to 0.03 Å, which gained 0.07 eV, and the defect's structures were given the same moves beforehand. The valence-band top and the gap of 1.37 eV are DD-RSH-CAM's by our DFT code for the crystal's own cell, whose atoms were relaxed likewise, but on a k-mesh and with its symmetry kept. That widened the gap by 0.02 eV. DD-RSH-CAM's share of exact exchange falls from 100% at short range to 7% at long range, which is the inverse of the crystal's electronic permittivity, and is half way between at 0.4 Å.", "At each structure's end our DFT code searched for a lower electronic state, with the net spin free. The atoms were held in that search, so it can miss a state that is lower only once they have moved. For the states that count it found none more than 0.03 eV lower.", "With r²SCAN+rVV10, VASP also relaxed the states that are stable or nearly so in a larger supercell, of 120 atoms whose images lie 16.7 Å apart, and corrected them likewise. That changed their energies by −0.04 eV at +1, −0.07 eV at 0 and −0.02 eV at −1. In that cell they and the perfect crystal were last relaxed with four k-points in place of one, which by itself changed their energies by up to 0.02 eV, except that a state with a trapped or a widely spread carrier kept one, and takes that change from a state without it. DD-RSH-CAM wasn't run in that cell, and its energies at those charges are given the same changes. Any other charge takes the change of the nearest one that was repeated.", "As the Fermi level rises through the gap, the defect's charge goes from +1 to −1. (+1/−1) lies 0.36 eV above the valence-band top and 1.01 eV below the conduction-band bottom. It takes more than one electron at once (negative U), and there the charge 0 lies 0.25 eV higher.", "Counting from the valence-band top, the study from r²SCAN+rVV10's energies, in HSE06's gap of 1.4 eV, has (+1/−1) at 0.32 eV. That puts (+1/−1) 1.09 eV below HSE06's conduction-band bottom.", "At a charge of −1, it has 5 Se at 2.63 to 3.13 Å, where Sb had 5 Se at 2.65 to 3.23 Å (of which 1 Se is now 3.47 Å away), and lies 0.3 Å off the site. At a charge of +1, it has 4 Se at 2.58 to 2.67 Å, where Sb had 5 Se at 2.65 to 3.23 Å (of which 2 Se are now 3.40 to 3.76 Å away), and lies 0.7 Å off the site, and one Se atom has moved 1.0 Å towards the defect's site, and two Se have formed a bond of 2.38 Å.", "The defect's own relaxation in DD-RSH-CAM gained 0.03 eV at +1, 0.01 eV at 0 and 0.01 eV at −1."]}, "run_times": ["HSE06 single point, with a search for lower states, in our DFT code (60 atoms): 531 s on 8 vCPUs (Intel Xeon).", "HSE06 relaxation, with a search for lower states, in our DFT code, 4 runs (60 atoms): 339 to 1,694 s each on 8 vCPUs (AMD EPYC, Intel Xeon).", "HSE06 band edges of the host in our DFT code (20 atoms): 21 s on 16 vCPUs (AMD EPYC).", "HSE06 relaxation of the host's own cell in our DFT code (20 atoms): 90 s on 8 vCPUs (AMD EPYC).", "HSE06 band edges of the host in our DFT code (20 atoms): 42 s on 8 vCPUs (Intel Xeon).", "DD-RSH-CAM single point, with a search for lower states, in our DFT code (60 atoms): 296 s on 8 vCPUs (AMD EPYC).", "DD-RSH-CAM relaxation, with a search for lower states, in our DFT code, 4 runs (60 atoms): 517 to 2,478 s each on 8 vCPUs (AMD EPYC, Intel Xeon).", "DD-RSH-CAM band edges of the host in our DFT code (20 atoms): 33 s on 16 vCPUs (AMD EPYC).", "DD-RSH-CAM relaxation of the host's own cell in our DFT code (20 atoms): 147 s on 8 vCPUs (AMD EPYC).", "DD-RSH-CAM band edges of the host in our DFT code (20 atoms): 92 s on 8 vCPUs (AMD EPYC).", "HSE06 single point of a reference in our DFT code, 2 runs (2 atoms): 17 to 18 s each on 8 vCPUs (AMD EPYC).", "r²SCAN+rVV10 single point, with a search for lower states, in our DFT code, 3 runs (60 atoms): 127 to 222 s each on 8 vCPUs (Intel Xeon).", "r²SCAN+rVV10 single point of a reference in our DFT code, 2 runs (2 atoms): 5 to 10 s each on 8 vCPUs (AMD EPYC, Intel Xeon)."]}